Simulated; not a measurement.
{"formula": "Ca2CuAu", "space_group": "P2_1/m", "property": "plasma frequency and Fermi velocity", "method": {"name": "r²SCAN", "program": "The DFT code and BoltzTraP2 26.3.1", "known_error": "In our tests on 28 metals, its plasma frequencies missed the measured ones by 13% in the median and were mostly too high, most of all in the magnets Fe and FeSn, at 1.7 and 2.6 times the measured."}, "notes": ["BoltzTraP2 interpolated the bands from 2180 irreducible k-points. The sums over the Fermi surface are at 300 K, without spin–orbit coupling. The plasma frequency is Drude's, unscreened. All electrons are taken to have one mean free path λ, which isn't calculated. Correlations that make electrons heavier are left out."], "structure": {"cell": {"a": 5.806, "b": 4.366, "c": 8.235, "beta": 110.28}, "sites": [["Ca", "2e", 0.2123, 0.25, 0.4282], ["Ca", "2e", 0.7144, 0.25, 0.9296], ["Cu", "2e", 0.65, 0.25, 0.2841], ["Au", "2e", 0.1487, 0.25, 0.7832]], "relaxed_in": "r²SCAN", "starting_structure": "a calculated one from the Alexandria database"}, "values": {"plasma_frequency_eV": 4.49, "rms_fermi_velocity_1e5_m_per_s": 5.82, "resistivity_times_mean_free_path_1e-16_ohm_m2": 15.5, "lowest_plasma_frequency_eV": 3.7, "highest_plasma_frequency_eV": 5.54, "resistivity_times_mean_free_path_along_best_axis_1e-16_ohm_m2": 11.0, "resistivity_times_mean_free_path_along_worst_axis_1e-16_ohm_m2": 21.0}, "ground_state": {"method": "r²SCAN", "program": "dft", "energy_above_hull_meV_per_atom": 20, "magnetic_order": "none"}, "notes_on_the_results": {"notes": ["The plasma frequency is 5.54 eV along b, 4.01 at 10° from [101] and 3.70 at 11° from [10−1], with a root mean square of 4.49. On their own k-mesh, these sums have 0.56 states per eV and atom at the Fermi level.", "The resistivity times λ is 11.0 × 10⁻¹⁶ Ω m² along b, 18.0 at 16° from [101] and 21.0 at 5° from [10−1], with a harmonic mean of 15.5."]}, "run_times": {"this_property": ["r²SCAN single point with band energies, 8 runs (8 atoms, 240 k-points): from 13 s (bands at 112 k-points) to 28 s (bands at 1,090 k-points) on 16 vCPUs (AMD EPYC), summing to 2.5 min.", "BoltzTraP2, band interpolation and Boltzmann transport, 4 runs (8 atoms, 6 bands): from 4 s (112 irreducible k-points) to 23 s (2,180 irreducible k-points) on 4 vCPUs (AMD EPYC), summing to 42 s.", "Together these used 43 vCPU-minutes."]}}